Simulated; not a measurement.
{"formula": "Ag3(SO4)F", "space_group": "P-43m", "property": "effective masses", "method": {"name": "r²SCAN without spin–orbit coupling or phonons, as the bare bands' conductivity masses, averaged over each edge's carriers at 300 K", "program": "The DFT code and BoltzTraP2 26.3.1"}, "notes": ["The distance to the next band is the least at one k-point, among the states within 0.1 eV of the edge.", "The remaining notes are on the crystal's structure and ground state.", "r²SCAN puts Cu's and Ag's filled d levels too high, so such a compound's gap is typically 0.8 to 1.5 eV too narrow, and can close."], "caution": "Some of these results are doubtful; see the notes after them.", "values": {"electron_mass_mₑ": 0.44, "electron_density_of_states_mass_mₑ": 0.43, "effective_density_of_conduction_states_at_300_K_per_cm3": 7.2e+18, "conduction_bottom_at": "Γ", "distance_to_the_next_conduction_band_eV": "over 5", "hole_mass_mₑ": 1.6, "hole_density_of_states_mass_mₑ": 3.1, "effective_density_of_valence_states_at_300_K_per_cm3": 1.4e+20, "valence_top_at": "M", "distance_to_the_next_valence_band_eV": 0.12}, "structure": {"cell": {"a": 4.995}, "sites": [["Ag", "3c", 0, 0.5, 0.5], ["S", "1a", 0, 0, 0], ["O", "4e", 0.1717, 0.1717, 0.1717], ["F", "1b", 0.5, 0.5, 0.5]], "relaxed_in": "r²SCAN", "starting_structure": "a calculated one, made by putting other elements into a structure from the Materials Project or the Crystallography Open Database and relaxing it with the learned potential PET-OMat"}, "ground_state": {"method": "r²SCAN", "program": "dft", "energy_above_hull_meV_per_atom": 7, "magnetic_order": "none"}, "notes_on_the_results": {"notes": ["Electrons, whose edge lies at Γ: 0.44 mₑ in all directions. Their density-of-states mass, with all bands and valleys, is 0.43 mₑ. At the edge's own wavevector, the next band lies 5.38 eV higher. Among the states within 0.1 eV of the edge, that vertical distance falls to about 5.03 eV.", "The gap of these bands, 1.22 eV, is well under HSE06's with spin–orbit coupling, 2.55, so their edges may be other states than the real ones, or have other shapes."], "on_the_method": {"known_error": "These bands' gap is far from HSE06's, which our tests don't cover, and a light band's mass can then be off by a factor of two or more."}}, "run_times": {"this_property": ["r²SCAN single point with band energies, 4 runs (9 atoms, 5×5×5 k-mesh): from 7 s (bands at 2 k-points) to 19 s (bands at 130 k-points) on 4 vCPUs (AMD EPYC), summing to 46 s.", "r²SCAN single point with band energies, 2 runs (9 atoms, 5×5×5 k-mesh, bands at 320 k-points): 7 to 10 s each on 16 vCPUs (AMD EPYC).", "BoltzTraP2, band interpolation and Boltzmann transport (9 atoms, 4 bands, 177 irreducible k-points): 14 s on 4 vCPUs (Intel Xeon).", "Together these used 8.5 vCPU-minutes."]}}